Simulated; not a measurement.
{"material": "amorphous Zr₅₁Hf₂₆Ta₂₃ oxide", "family": "amorphous high-κ oxides", "design": {"base": "Zr", "second": "Ta", "second_percent": 23, "third": "Hf", "third_percent": 26, "fourth": null, "fourth_percent": 0, "nitrogen": 0}, "nominal_atomic_percent": {"Hf": 8.35, "O": 67.9, "Ta": 7.38, "Zr": 16.37}, "method": "The learned potential PET-MAD-S 1.6 cooled 6 melts of about 100 atoms (starting temperature 4200 to 4500 K) at 92 to 99 K/ps, with its pressure corrected to DFT's, to 45% of their starting temperature, and then to 300 K in a few ps. r²SCAN+rVV10 then relaxed each glass's atoms and volume at 0 K. Springs kept the hot anions from pairing. So fast a quench leaves more disorder than a real glass has, and the composition may really crystallise or unmix. VASP then calculated the cells in r²SCAN+rVV10 at one k-point, without spin. A cell counts as relaxed if no force is over 0.15 eV/Å. A learned potential proposes how the ions follow a strain or a field, and directions in which it slides are pinned. That can leave one cell's modulus a fifth too high. The moduli are Voigt's averages, an upper bound. Neighbours are counted within 1.32 times the cation's usual distance to its three nearest anions, and their means are over the cations. The mean bond length averages each kind of bond's median. The formation energy is from the elements' crystals and molecules, whose runs had their own cutoff and k-meshes, with no correction. The electrons' responses are plain r²SCAN's. The spectrum is of independent electrons on a finer mesh, with the empty bands raised by HSE06's shift. Tauc's line is fitted where α is 30,000 to 200,000 per cm, and no gap is given where it ends well below the cells' lowest transitions. The index is at 633 nm, from ε∞ in a finite field, with that spectrum's dispersion.", "check_against_measurements": {"summary": "Against measurements on dense films and bulk glasses of oxides and oxynitrides, this method's mean error, and its root-mean-square error in a change, were: density 1% low and 5% (45 cases); Young's modulus 18% low and 21% (29 cases); index 1% high and 3% (34 cases); dielectric constant κ 3% low and 37% (76 cases); Tauc gap 13% low and 23% (31 cases, and 1 with no value). Over amorphous materials of all sorts, they were 1% high and 2% for 50 bond lengths, and 1% high and 13% for 53 coordination numbers. No formation energy or thermal conductivity was compared.", "properties": {"density": {"bar": "met", "least_change_taken_as_resolved": "12%"}, "Young's modulus": {"bar": "missed, with an error in a change of 21% (23% among films), against a bar of 11% and 64% for predicting no change", "least_change_taken_as_resolved": "26%"}, "refractive index": {"bar": "missed, with an error in a change of 4.1% among films, against a bar of 3.5% and 19% for predicting no change", "least_change_taken_as_resolved": "7%"}, "dielectric constant κ": {"bar": "missed, with an error in a change of 37% (45% among films), against a bar of 15% and 90% for predicting no change", "least_change_taken_as_resolved": "57%"}, "Tauc gap": {"bar": "missed, with an error in a change of 23%, against a bar of 9% and 39% for predicting no change", "least_change_taken_as_resolved": "26%"}, "mean bond length": {"bar": "missed, with an error in a change of 2.7% among films, against a bar of 2% and 22% for predicting no change", "least_change_taken_as_resolved": "4%"}, "mean coordination number": {"bar": "missed, with an error in a change of 13% (15% among films), against a bar of 10% and 69% for predicting no change", "least_change_taken_as_resolved": "17%"}}}, "known_limit": "In the comparison with measurements, five of nine films with much La or Zr had a calculated κ of 1.6 to 1.8 times the measured one, though two of LaLuO₃ had a third too little. So a rise in κ that comes from adding either may not be real.", "density_g_per_cm3": {"mean": 7.239, "standard_error": 0.093, "cells": 6}, "youngs_modulus_gpa": {"mean": 131.243, "standard_error": 3.404, "cells": 5}, "refractive_index": {"mean": 2.172, "standard_error": 0.023, "cells": 4}, "static_dielectric_constant": {"mean": 21.706, "standard_error": 1.07, "cells": 4}, "tauc_gap_ev": {"mean": 4.866, "standard_error": 0.052, "cells": 4}, "mean_coordination": {"mean": 6.422, "standard_error": 0.057, "cells": 6}, "mean_bond_length_angstrom": {"mean": 2.097, "standard_error": 0.005, "cells": 6}, "formation_energy_ev_per_atom": {"mean": -3.521, "standard_error": 0.013, "cells": 6}, "reuss_lower_bound_on_youngs_modulus_gpa": 116.463, "neighbours": {"Hf": {"O": {"number": 6.4, "median_distance_angstrom": 2.101}}, "O": {"Hf": {"number": 0.788, "median_distance_angstrom": 2.101}, "Ta": {"number": 0.66, "median_distance_angstrom": 1.992}, "Zr": {"number": 1.589, "median_distance_angstrom": 2.139}}, "Ta": {"O": {"number": 6.091, "median_distance_angstrom": 1.992}}, "Zr": {"O": {"number": 6.582, "median_distance_angstrom": 2.139}}}, "spectrum": {"note": "Near and below the gap it includes the defect states that so fast a quench leaves.", "photon_energy_ev": [3.9, 4.4, 4.9, 5.4, 5.9, 6.4, 6.9, 7.4, 7.9], "epsilon_2": [0.0, 0.002, 0.056, 0.473, 1.679, 3.408, 4.779, 5.392, 5.648]}, "notes_on_the_results": {"remarks": ["Cell 1 gave no elastic constants. They came out unstable, which this method's noise can cause.", "HSE06's highest filled and lowest empty levels at Γ, which may be a defect's, lie 4.76, 4.48, 4.63, 4.79 eV apart in the cells. It puts the six levels on each side of the gap 1.09 eV further apart, on average, than r²SCAN does.", "Tauc's line is fitted to the cells' mean r²SCAN spectrum of independent electrons, raised by that much, where α is 30,000 to 200,000 cm⁻¹. α first reaches 10,000 cm⁻¹ at 5.00 eV and 100,000 cm⁻¹ at 5.65 eV.", "The cells' own indices are 2.188, 2.218, 2.111, 2.170, and those cells' mean density is 7.270 g/cm³."]}, "run_times": ["melt and quench on the learned potential PET-MAD-S 1.6 (with VASP's single points, to correct its pressure), 6 runs (99 to 100 atoms): 6,389 to 7,839 s each on 4 vCPUs (AMD EPYC).", "r²SCAN+rVV10 relaxation in VASP, 6 runs (99 to 100 atoms): 456 to 2,098 s each on 16 vCPUs (AMD EPYC).", "r²SCAN response to a field in VASP, 4 runs (99 to 100 atoms): 1,961 to 2,355 s each on 16 vCPUs (AMD EPYC).", "r²SCAN+rVV10 force constants in VASP, 4 runs (99 to 100 atoms): 491 to 832 s each on 16 vCPUs (AMD EPYC, Intel Xeon).", "r²SCAN+rVV10 elastic constants in VASP, with no result: 1,057 s on 16 vCPUs (AMD EPYC).", "HSE06 levels in VASP, 4 runs (99 to 100 atoms): 148 to 359 s each on 16 vCPUs (AMD EPYC).", "r²SCAN optical spectrum in VASP, 4 runs (99 to 100 atoms): 478 to 1,017 s each on 16 vCPUs (AMD EPYC).", "r²SCAN+rVV10 elastic constants in VASP, 5 runs (99 to 100 atoms): 684 to 1,179 s each on 16 vCPUs (AMD EPYC, Intel Xeon)."]}